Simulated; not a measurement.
{"material": "amorphous Al₂O₃", "defect": "Al vacancy", "method": "These results are calculated by density functional theory, in the hybrid HSE06 unless a key names another functional. The film is modelled by 6 periodic cells, with no surface, which were chosen from 8 for a low energy and a wide gap. First the learned potential PET-MAD-S 1.6 quenched them from the melt at about 60 K/ps, with springs to keep hot anions from pairing. r²SCAN then aged each by keeping whichever of over 100 local disturbances lowered it, and r²SCAN+rVV10 relaxed it to zero stress. Plain r²SCAN then relaxed its atoms once more. Each site is a random Al atom of a cell. The film only relaxes about the defect, and isn't melted or annealed with it. The search can move the defect by a bond or more, and to another place at each charge. Our plane-wave PAW DFT code relaxed each charge at fixed volume and spin, first in r²SCAN (500 eV) from distorted starts and from the neighbouring charges' structures, and then in HSE06 (450 eV) from the best of those, at the k-point (¼, ¼, ¼), with Γ too for the band edges. Spin–orbit coupling and zero-point motion are left out. Charged cells have Kumagai and Oba's correction, and vertical levels that of Gake et al., both in our own code, with the film's dielectric constants from perturbation theory in r²SCAN, at Γ in one to three of its cells.", "known_error": "In our tests, mostly on vacancies, H and main-group guests in oxides and nitrides, a site's thermodynamic level in HSE06 moved by 0.05 eV in VASP at the same structures (root mean square), by 0.2 in a cell four times as large, and by 0.2 with 60% more starts, which moved a mean of six sites by 0.1. Most hardly moved, and a few by 1 eV or more. Those starts moved HSE06's vertical levels by 0.4 eV, and formation energies in both HSE06 and r²SCAN by 0.2, apart from two sites in Si₃N₄. Where we compared them, HSE06's gaps of such cells lay from about 1.5 eV under measured ones (SiO₂ and AlN) to about 1 over (Nb₂O₅), so whether a level near an edge is in a real film's gap isn't settled.", "check_against_measurements": "In HSE06, eleven vertical levels in amorphous oxides were 0.9 eV from measured absorption, photoemission and detrapping energies (root mean square), which misses our bar of 0.6, though an absorption also has the attraction that these leave out. The error in a change was 1.2 eV, against 2.1 for predicting none. HSE06's thermodynamic levels in two silicate glasses failed against redox potentials in melts: under 80% of pairs were in order, and changes were worse than predicting none. A melt compensates each charge and these cells don't, and the errors follow the defect's charge, by about 1 eV for each unit.", "definitions": "A level is the Fermi level at which two relaxed charges are equal in energy, whatever barrier lies between them. A vertical level keeps the atoms of its first charge, and has no attraction between electron and hole. Each method's edges are its own highest filled and lowest empty levels of the same cell with nothing added. They can be tail states, and they and the film's own traps can lie on the miscoordinated atoms that a fast quench leaves. U is the level at which a charge gains an electron less that at which it loses one. It is given only at sites where every carrier is on or beside the defect, so its mean needn't be the difference of the mean levels. A carrier counts as spread if under about half of it lies in a sphere of 15 atoms' volume. So small a cell can't hold a shallow, hydrogen-like state. A state with no unpaired electron is spin-restricted. Each method has its own state of each charge, which is the lowest that it found, except that one with a spread carrier has to be 0.7 eV lower to count, and one with a carrier trapped elsewhere 0.5 eV. Charges that weren't tried can be lower, as the film itself can trap further carriers. A bond is any contact within 0.45 Å of the covalent radii's sum that no third atom bridges at over 80°. Formation energies have the Fermi level at the method's own valence edge, and exchange atoms with fcc Al. They leave out what the glass itself gained, where undoing the defect shows a gain. An atom's spin or share is that in its Voronoi cell.", "charges_tried": ["−1", "−2", "−3"], "site": "6 of 6", "place_angstrom": [5.31, 1.0, 8.33], "bonds_of_the_Al_that_was_there_in_r2scan": "O at 1.76, O at 1.77, O at 1.78, O at 1.79 Å", "the_host_cells_atoms_by_number_of_bonds_in_r2scan": {"Al": {"4": 23, "5": 18, "6": 3}, "O": {"2": 2, "3": 60, "4": 4}}, "structure_before_relaxing_made_from_the_r2scan_host": {"lattice_angstrom": [[10.379, -0.126, -0.168], [-0.122, 10.994, 0.298], [-0.164, 0.294, 10.325]], "positions_angstrom": {"Al1": [9.37, 5.5, 9.98], "Al2": [4.65, 4.14, 8.92], "Al3": [6.24, 9.67, 0.53], "Al4": [2.15, 4.43, 6.67], "Al5": [9.16, 10.41, 7.39], "Al6": [10.15, 7.38, 1.06], "Al7": [6.72, 7.25, 6.27], "Al8": [5.57, 5.66, 3.26], "Al9": [0.75, 8.6, 6.04], "Al10": [1.83, 10.7, 7.97], "Al11": [3.55, 9.36, 9.43], "Al12": [1.16, 7.33, 8.89], "Al13": [2.05, 1.73, 5.33], "Al14": [7.47, 1.43, 6.8], "Al15": [10.28, 11.08, 3.56], "Al16": [8.65, 8.2, 3.78], "Al17": [3.04, 5.98, 4.01], "Al18": [3.95, 3.55, 1.84], "Al19": [4.0, 6.62, 7.93], "Al20": [2.92, 0.42, 2.65], "Al21": [7.67, 2.97, 0.29], "Al22": [0.22, 1.63, 0.87], "Al23": [8.01, 4.48, 5.14], "Al24": [8.55, 0.62, 9.44], "Al25": [1.61, 8.7, 3.57], "Al26": [1.1, 4.72, 2.21], "Al27": [7.91, 8.29, 9.04], "Al28": [9.87, 2.8, 3.22], "Al29": [7.86, 5.78, 2.03], "Al30": [0.35, 6.05, 4.68], "Al31": [4.38, 8.55, 2.34], "Al32": [7.7, 0.39, 2.15], "Al33": [0.78, 10.07, 10.88], "Al34": [10.03, 5.36, 7.37], "Al35": [4.69, 3.72, 5.64], "Al36": [6.99, 10.04, 4.84], "Al37": [2.98, 2.4, 10.17], "Al38": [3.97, 9.02, 6.15], "Al39": [5.11, 0.81, 4.88], "Al40": [5.52, 6.89, 0.17], "Al41": [7.06, 4.31, 7.69], "Al42": [6.58, 2.65, 3.2], "Al43": [0.52, 2.28, 8.1], "O44": [4.55, 5.19, 4.71], "O45": [7.18, 8.22, 4.81], "O46": [6.41, 8.48, 9.95], "O47": [0.77, 9.97, 4.61], "O48": [6.97, 5.53, 6.29], "O49": [1.69, 1.3, 7.05], "O50": [0.57, 3.09, 1.83], "O51": [8.92, 2.34, 10.09], "O52": [8.6, 4.95, 8.4], "O53": [5.81, 9.51, 2.21], "O54": [10.44, 4.52, 3.46], "O55": [5.61, 1.06, 6.58], "O56": [8.2, 3.13, 3.87], "O57": [7.76, 3.13, 6.46], "O58": [5.17, 9.98, 5.28], "O59": [2.89, 7.78, 8.69], "O60": [2.81, 4.63, 2.67], "O61": [3.76, 3.77, 0.11], "O62": [8.71, 7.18, 10.12], "O63": [7.9, 10.87, 6.22], "O64": [0.64, 3.85, 7.33], "O65": [8.39, 4.48, 0.94], "O66": [7.63, 10.67, 0.83], "O67": [3.2, 5.08, 7.87], "O68": [5.5, 3.97, 2.48], "O69": [1.29, 2.3, 9.73], "O70": [0.74, 8.18, -0.24], "O71": [4.92, 7.58, 6.72], "O72": [1.93, 5.6, 5.42], "O73": [5.42, 2.56, 4.56], "O74": [4.33, 7.06, 3.25], "O75": [9.32, 1.2, 2.35], "O76": [6.41, 3.8, 9.38], "O77": [3.05, 9.62, 2.83], "O78": [6.94, 1.99, 1.59], "O79": [3.31, 0.85, 4.36], "O80": [7.06, 1.18, 8.53], "O81": [4.19, 8.06, 0.6], "O82": [9.46, 1.14, 7.66], "O83": [2.98, 3.16, 5.77], "O84": [8.5, 10.0, 3.59], "O85": [2.47, 8.45, 5.41], "O86": [6.21, 6.28, 1.62], "O87": [0.34, 5.85, 1.19], "O88": [2.14, 10.47, 9.74], "O89": [10.05, 7.63, 4.68], "O90": [1.61, 6.89, 3.4], "O91": [10.93, 8.78, 1.91], "O92": [3.58, 1.74, 1.61], "O93": [5.32, 3.91, 7.24], "O94": [10.02, 11.2, 10.48], "O95": [4.12, 2.17, 8.88], "O96": [3.39, 10.0, 7.56], "O97": [0.5, 5.73, 9.14], "O98": [4.87, 10.58, 9.69], "O99": [1.16, 11.48, 2.37], "O100": [6.63, 0.63, 3.67], "O101": [5.1, 6.08, 9.18], "O102": [7.79, 7.94, 7.4], "O103": [0.53, 7.24, 7.24], "O104": [0.4, 9.88, 7.29], "O105": [7.31, 5.49, 3.72], "O106": [0.53, 1.77, 4.43], "O107": [8.49, 9.93, 8.92], "O108": [8.81, 7.24, 2.33], "O109": [9.52, 5.26, 5.68]}}, "gap_in_hse06_ev": 5.28, "gap_in_r2scan_ev": 4.16, "levels": [{"charges": "−1/−2", "above_valence_edge_in_hse06_ev": 2.47, "below_conduction_edge_in_hse06_ev": 2.81, "above_valence_edge_in_r2scan_ev": 1.34}, {"charges": "−2/−3", "above_valence_edge_in_hse06_ev": 2.22, "below_conduction_edge_in_hse06_ev": 3.06, "above_valence_edge_in_r2scan_ev": 1.4}, {"charges": "−1/−3", "above_valence_edge_in_hse06_ev": 2.34, "below_conduction_edge_in_hse06_ev": 2.93, "above_valence_edge_in_r2scan_ev": 1.37}], "vertical_levels": [{"from_charge": "−2", "to_charge": "−3", "above_valence_edge_in_hse06_ev": 4.47, "below_conduction_edge_in_hse06_ev": 0.8}], "u_by_charge_in_hse06_ev": {"−2": -0.24}, "states_in_hse06": [{"charge": "−1", "unpaired_electrons": 0, "carriers": "on or beside the defect", "lowest_of_the_charges_tried_at_fermi_levels": "below 2.34 eV", "formation_energy_in_r2scan_ev": 12.72, "correction_included_in_hse06_ev": 0.46, "new_bonds_between_anions": ["O95–O98 at 1.44 Å"], "other_minima": [{"uncorrected_energy_over_this_in_hse06_ev": 0.19, "unpaired_electrons": 0}, {"uncorrected_energy_over_this_in_hse06_ev": 0.89, "unpaired_electrons": 2}], "unpaired_electrons_tried_in_either_method": [0, 2], "starts": {"HSE06": 3, "r²SCAN": 27}, "largest_force_ev_per_angstrom": 0.029, "relaxed_positions_of_atoms_that_moved_over_0.15_angstrom": {"Al2": [4.68, 4.45, 8.95], "Al3": [6.15, 9.92, 0.56], "Al4": [2.31, 4.35, 6.68], "Al6": [10.07, 7.28, 0.84], "Al9": [0.73, 8.67, 5.8], "Al10": [2.01, 10.29, 7.54], "Al11": [3.35, 9.39, 9.57], "Al12": [1.06, 7.22, 8.52], "Al14": [7.06, 1.42, 6.8], "Al19": [3.91, 6.75, 7.93], "Al25": [1.52, 8.74, 3.05], "Al30": [0.4, 6.08, 4.96], "Al33": [0.27, 9.91, 10.21], "Al34": [9.96, 4.61, 7.44], "Al35": [4.82, 3.38, 5.62], "Al37": [3.16, 2.11, 10.29], "Al38": [4.19, 9.22, 6.43], "Al39": [5.13, 0.85, 4.62], "Al40": [5.56, 7.08, 0.17], "Al42": [6.6, 2.87, 3.02], "Al43": [0.9, 1.92, 8.14], "O44": [4.64, 5.02, 4.65], "O46": [6.32, 8.77, 9.88], "O47": [0.75, 9.74, 4.29], "O49": [1.93, 1.03, 6.96], "O52": [8.54, 4.59, 8.46], "O55": [5.43, 1.59, 6.17], "O57": [7.61, 3.11, 6.4], "O58": [5.25, 10.08, 5.37], "O60": [2.82, 4.7, 2.53], "O61": [3.91, 3.5, 0.0], "O62": [8.43, 7.04, 10.1], "O64": [0.88, 3.53, 7.38], "O68": [5.58, 4.18, 2.22], "O69": [1.49, 2.15, 9.81], "O70": [0.38, 7.91, -0.64], "O72": [2.04, 5.4, 5.35], "O73": [5.18, 2.57, 4.01], "O80": [7.18, 1.0, 8.44], "O82": [9.74, 1.06, 7.81], "O85": [2.46, 9.24, 6.1], "O86": [6.25, 6.49, 1.61], "O87": [0.33, 5.78, 1.05], "O88": [1.78, 10.24, 9.36], "O89": [9.86, 7.52, 4.71], "O90": [1.72, 7.09, 3.63], "O91": [10.99, 8.68, 1.4], "O93": [5.2, 4.01, 7.26], "O94": [9.98, 11.25, 10.62], "O95": [4.3, 1.07, 9.46], "O96": [3.85, 9.97, 7.97], "O97": [0.33, 5.67, 8.9], "O98": [4.3, 10.8, 10.43], "O101": [5.06, 6.25, 9.2], "O102": [7.61, 8.07, 7.43], "O103": [0.89, 7.18, 6.79], "O104": [0.21, 9.87, 7.02], "O107": [8.83, 9.84, 9.03], "O109": [9.59, 4.99, 5.79]}}, {"charge": "−2", "unpaired_electrons": 1, "carriers": "on or beside the defect", "formation_energy_in_r2scan_ev": 14.07, "correction_included_in_hse06_ev": 1.26, "atoms_with_most_spin": [{"atom": "O95", "spin": 0.83, "from_where_the_vacancy_was_made_angstrom": 2.2, "bonds": "Al at 1.82, Al at 1.92 Å"}, {"atom": "O61", "spin": 0.13, "from_where_the_vacancy_was_made_angstrom": 3.8, "bonds": "Al at 1.76, Al at 1.80, Al at 1.97 Å"}], "other_minima": [{"uncorrected_energy_over_this_in_hse06_ev": 0.3, "unpaired_electrons": 1}], "unpaired_electrons_tried_in_either_method": [1], "starts": {"HSE06": 3, "r²SCAN": 15}, "largest_force_ev_per_angstrom": 0.029, "relaxed_positions_of_atoms_that_moved_over_0.15_angstrom": {"Al3": [5.98, 10.06, 0.57], "Al4": [2.34, 4.29, 6.73], "Al6": [10.07, 7.28, 0.86], "Al9": [0.72, 8.63, 5.83], "Al10": [2.0, 10.25, 7.54], "Al11": [3.38, 9.55, 9.63], "Al12": [1.11, 7.2, 8.54], "Al14": [7.1, 1.46, 6.79], "Al22": [0.37, 1.57, 0.94], "Al25": [1.52, 8.71, 3.09], "Al27": [7.78, 8.43, 9.1], "Al29": [7.83, 5.9, 1.9], "Al30": [0.43, 6.05, 5.0], "Al33": [0.26, 9.89, 10.23], "Al34": [9.98, 4.55, 7.48], "Al35": [4.83, 3.4, 5.58], "Al37": [3.41, 1.79, 10.23], "Al38": [4.2, 9.21, 6.48], "Al39": [5.15, 0.85, 4.63], "Al40": [5.51, 7.12, 0.15], "Al42": [6.61, 2.93, 3.0], "Al43": [1.05, 1.87, 8.23], "O44": [4.65, 5.03, 4.62], "O46": [6.23, 8.86, 9.9], "O47": [0.73, 9.71, 4.32], "O48": [7.13, 5.61, 6.3], "O49": [1.94, 0.98, 6.94], "O52": [8.53, 4.61, 8.48], "O55": [5.47, 1.63, 6.18], "O58": [5.28, 10.09, 5.44], "O61": [3.93, 3.43, 0.08], "O62": [8.41, 7.09, 10.12], "O64": [0.92, 3.49, 7.46], "O66": [7.52, 10.81, 0.83], "O67": [3.15, 5.15, 7.99], "O68": [5.56, 4.2, 2.21], "O69": [1.6, 1.95, 9.94], "O70": [0.41, 7.89, -0.62], "O72": [2.06, 5.36, 5.4], "O73": [5.22, 2.57, 4.0], "O80": [7.24, 1.0, 8.42], "O82": [9.85, 1.03, 7.91], "O83": [3.08, 3.04, 5.75], "O85": [2.47, 9.21, 6.12], "O86": [6.23, 6.55, 1.62], "O88": [1.75, 10.25, 9.36], "O89": [9.84, 7.47, 4.74], "O90": [1.71, 7.05, 3.68], "O91": [11.02, 8.65, 1.43], "O92": [3.71, 1.64, 1.74], "O93": [5.25, 4.14, 7.14], "O94": [9.92, 11.19, 10.73], "O95": [3.72, 2.47, 8.56], "O96": [3.85, 10.02, 7.98], "O97": [0.33, 5.67, 8.92], "O98": [4.18, 11.08, 10.45], "O99": [1.16, 11.53, 2.54], "O102": [7.55, 8.12, 7.47], "O103": [0.9, 7.16, 6.81], "O104": [0.2, 9.83, 7.03], "O107": [8.84, 9.83, 9.06], "O109": [9.64, 4.94, 5.82]}}, {"charge": "−3", "unpaired_electrons": 0, "lowest_of_the_charges_tried_at_fermi_levels": "above 2.34 eV", "formation_energy_in_r2scan_ev": 15.47, "correction_included_in_hse06_ev": 2.5, "unpaired_electrons_tried_in_either_method": [0], "starts": {"HSE06": 2, "r²SCAN": 10}, "largest_force_ev_per_angstrom": 0.015, "relaxed_positions_of_atoms_that_moved_over_0.15_angstrom": {"Al1": [9.23, 5.49, 9.88], "Al2": [4.42, 3.81, 8.74], "Al3": [5.97, 10.12, 0.58], "Al4": [2.37, 4.28, 6.73], "Al5": [9.25, 10.66, 7.44], "Al6": [10.09, 7.29, 0.84], "Al9": [0.72, 8.63, 5.82], "Al10": [2.01, 10.23, 7.52], "Al11": [3.4, 9.61, 9.64], "Al12": [1.1, 7.19, 8.52], "Al13": [2.13, 1.61, 5.28], "Al14": [7.14, 1.47, 6.72], "Al21": [7.63, 3.0, 0.14], "Al22": [0.34, 1.58, 0.98], "Al24": [8.67, 0.77, 9.47], "Al25": [1.52, 8.71, 3.09], "Al27": [7.8, 8.48, 9.08], "Al29": [7.83, 5.93, 1.89], "Al30": [0.44, 6.05, 5.07], "Al32": [7.69, 0.54, 2.13], "Al33": [0.26, 9.93, 10.21], "Al34": [9.96, 4.47, 7.51], "Al35": [4.8, 3.37, 5.51], "Al37": [3.34, 1.91, 10.22], "Al38": [4.2, 9.19, 6.46], "Al39": [5.16, 0.82, 4.58], "Al40": [5.58, 7.21, 0.15], "Al41": [6.9, 4.28, 7.64], "Al42": [6.61, 3.01, 2.99], "Al43": [1.38, 1.91, 8.28], "O44": [4.66, 5.03, 4.61], "O46": [6.29, 8.96, 9.92], "O47": [0.74, 9.7, 4.32], "O49": [1.94, 0.92, 6.84], "O52": [8.48, 4.59, 8.5], "O54": [10.49, 4.61, 3.57], "O55": [5.52, 1.62, 6.09], "O58": [5.31, 10.08, 5.44], "O61": [4.02, 3.41, 0.13], "O62": [8.42, 7.13, 10.1], "O63": [7.96, 11.02, 6.25], "O64": [0.95, 3.49, 7.46], "O65": [8.25, 4.54, 0.87], "O66": [7.5, 10.9, 0.8], "O68": [5.58, 4.27, 2.22], "O69": [1.53, 1.98, 10.08], "O70": [0.43, 7.9, -0.63], "O72": [2.09, 5.38, 5.42], "O73": [5.19, 2.56, 3.92], "O75": [9.28, 1.23, 2.51], "O76": [6.24, 3.64, 9.23], "O80": [7.37, 1.0, 8.33], "O82": [10.06, 1.05, 7.98], "O83": [3.05, 3.04, 5.67], "O85": [2.48, 9.18, 6.1], "O86": [6.24, 6.63, 1.64], "O88": [1.77, 10.29, 9.35], "O89": [9.85, 7.46, 4.74], "O90": [1.72, 7.06, 3.68], "O91": [11.05, 8.65, 1.41], "O92": [3.7, 1.66, 1.75], "O93": [5.2, 4.03, 7.1], "O94": [9.89, 11.17, 10.81], "O95": [3.36, 2.35, 8.47], "O96": [3.86, 9.99, 7.97], "O97": [0.28, 5.67, 8.9], "O98": [4.19, 11.11, 10.45], "O99": [1.14, 11.53, 2.58], "O101": [5.27, 6.41, 9.18], "O102": [7.53, 8.16, 7.46], "O103": [0.89, 7.15, 6.79], "O104": [0.21, 9.81, 7.04], "O107": [8.89, 9.87, 9.04], "O109": [9.62, 4.94, 5.87]}}]}